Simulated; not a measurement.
{"formula": "SbO2", "space_group": "Pna2_1", "property": "phonon spectrum", "method": {"name": "harmonic phonons by finite displacements in r²SCAN", "program": "The DFT code for the forces and phonopy 4.13 for the dynamical matrices, with our own scripts for the force constants, their interpolation and the sums", "known_error": "In our tests of r²SCAN on insulators without moments, the highest optical frequency at Γ, without any longitudinal shift, was typically 1.3% from the measured one (91 crystals) and the entropy at 298 K 1.2% (62), with nine in ten within about 6 and 4%, but one soft polar mode was 30% too low. Those tests had phonopy's usual interpolation, and not this one, which hasn't been tested against measurement. It's least sure for the softest sound waves, which it can make too stiff or too soft, and so for the displacements, above all in layers, chains or molecules."}, "notes": ["The force constants are from frozen waves at 8 distinct wavevectors, on a superlattice that is at least 9 Å across.", "The LO–TO splitting is from Born charges and ε∞ found by perturbation theory with r²SCAN.", "The optical frequencies at Γ are without the shift of the longitudinal modes.", "On a superlattice under 10 Å across the displacements may be off by 5% or more, since it has few of the long waves on which they rest.", "The sums over the modes are given whether or not the crystal survives to each temperature, and leave out anharmonicity and thermal expansion.", "An instability between the calculated wavevectors could be missed, as could a weak one to a uniform strain.", "The Debye temperature is that of a Debye spectrum with the same mean frequency, and can lie far from the usual one, which rests on the sound waves.", "Wavevectors q are in the reciprocal axes of the conventional cell.", "The values leave out spin–orbit coupling.", "The remaining notes are on the crystal's structure and ground state.", "The gap in r²SCAN is typically 20 to 30% too narrow, by our tests."], "values": {"has_imaginary_modes": false, "highest_frequency_cm-1": 819, "optical_frequencies_at_gamma_cm-1": [55, 65, 78, 85, 92, 103, 107, 117, 130, 137, 143, 145, 179, 180, 191, 198, 201, 214, 218, 223, 224, 234, 238, 243, 261, 262, 266, 270, 281, 282, 282, 284, 297, 304, 319, 338, 348, 348, 356, 396, 410, 411, 420, 424, 427, 431, 451, 461, 464, 468, 483, 491, 519, 579, 599, 599, 602, 616, 631, 640, 678, 703, 719, 728, 737, 738, 738, 808, 809], "highest_longitudinal_frequency_at_gamma_cm-1": 814, "frequencies_at_zone_boundary_cm-1": {"q = (0, 0, 1/2)": [39, 39, 41, 41, 81, 81, 82, 82, 97, 97, 123, 123, 129, 129, 165, 165, 191, 191, 217, 217, 222, 222, 230, 230, 236, 236, 252, 252, 265, 265, 279, 279, 280, 280, 293, 293, 314, 314, 347, 347, 351, 351, 408, 408, 414, 414, 430, 430, 457, 457, 466, 466, 487, 487, 518, 518, 599, 599, 602, 602, 636, 636, 685, 685, 717, 717, 734, 734, 738, 738, 808, 808], "q = (0, 1/2, 1/2)": [68, 68, 81, 81, 90, 90, 127, 127, 143, 143, 146, 146, 153, 153, 155, 155, 165, 165, 199, 199, 227, 227, 234, 234, 241, 241, 248, 248, 263, 263, 271, 271, 272, 272, 301, 301, 310, 310, 342, 342, 368, 368, 394, 394, 418, 418, 432, 432, 447, 447, 454, 454, 470, 470, 483, 483, 561, 561, 621, 621, 650, 650, 672, 672, 688, 688, 690, 690, 796, 796, 817, 817], "q = (1/2, 1/2, 0)": [70, 70, 81, 81, 97, 97, 105, 105, 126, 126, 132, 132, 167, 167, 178, 178, 194, 194, 201, 201, 218, 218, 228, 228, 235, 235, 236, 236, 264, 264, 270, 270, 300, 300, 306, 306, 338, 338, 343, 343, 377, 377, 388, 388, 411, 411, 421, 421, 448, 448, 454, 454, 486, 486, 496, 496, 562, 562, 592, 592, 658, 658, 679, 679, 726, 726, 728, 728, 782, 782, 786, 786], "q = (1/2, 1/2, 1/2)": [73, 73, 78, 78, 87, 87, 120, 120, 130, 130, 136, 136, 148, 148, 188, 188, 191, 191, 197, 197, 219, 219, 224, 224, 235, 235, 239, 239, 264, 264, 272, 272, 302, 302, 304, 304, 334, 334, 346, 346, 373, 373, 393, 393, 408, 408, 427, 427, 440, 440, 461, 461, 486, 486, 493, 493, 570, 570, 585, 585, 662, 662, 677, 677, 726, 726, 728, 728, 782, 782, 786, 786], "q = (0, 1/2, 0)": [74, 74, 86, 86, 91, 91, 105, 105, 143, 143, 146, 146, 152, 152, 168, 168, 177, 177, 186, 186, 227, 227, 233, 233, 242, 242, 245, 245, 262, 262, 272, 272, 276, 276, 296, 296, 312, 312, 352, 352, 359, 359, 394, 394, 424, 424, 430, 430, 440, 440, 457, 457, 470, 470, 483, 483, 560, 560, 622, 622, 651, 651, 672, 672, 686, 686, 692, 692, 794, 794, 819, 819], "q = (1/2, 0, 0)": [75, 75, 85, 85, 96, 96, 127, 127, 132, 132, 147, 147, 157, 157, 182, 182, 190, 190, 194, 194, 203, 203, 223, 223, 235, 235, 249, 249, 268, 268, 272, 272, 290, 290, 307, 307, 327, 327, 338, 338, 383, 383, 395, 395, 407, 407, 419, 419, 434, 434, 445, 445, 504, 504, 523, 523, 590, 590, 601, 601, 660, 660, 668, 668, 689, 689, 701, 701, 800, 800, 807, 807], "q = (1/2, 0, 1/2)": [86, 86, 86, 86, 98, 98, 98, 98, 148, 148, 148, 148, 169, 169, 169, 169, 192, 192, 192, 192, 210, 210, 210, 210, 244, 244, 244, 244, 268, 268, 268, 268, 300, 300, 300, 300, 332, 332, 332, 332, 396, 396, 396, 396, 402, 402, 402, 402, 444, 444, 444, 444, 513, 513, 513, 513, 595, 595, 595, 595, 665, 665, 665, 665, 695, 695, 695, 695, 804, 804, 804, 804]}, "dispersion_cm-1": {"(ζ, 0, 0)": {"ζ = 0": [0, 0, 0, 55, 65, 78, 85, 103, 103, 107, 118, 130, 137, 143, 145, 180, 181, 191, 198, 201, 214, 218, 223, 233, 234, 238, 243, 261, 265, 266, 270, 281, 282, 283, 288, 299, 304, 319, 348, 348, 356, 396, 404, 410, 411, 420, 424, 431, 450, 461, 464, 468, 483, 491, 498, 541, 579, 599, 599, 603, 616, 631, 640, 687, 703, 728, 737, 738, 739, 786, 808, 809], "ζ = 1/4*": [46, 55, 73, 75, 82, 88, 108, 118, 120, 125, 139, 139, 143, 145, 156, 174, 178, 187, 190, 201, 207, 217, 223, 229, 239, 240, 246, 259, 264, 267, 277, 280, 282, 291, 304, 307, 307, 312, 339, 347, 368, 393, 405, 405, 407, 411, 417, 430, 444, 447, 448, 450, 496, 503, 505, 537, 587, 590, 606, 617, 636, 636, 640, 652, 697, 718, 724, 727, 771, 796, 807, 810], "ζ = 1/2": [75, 75, 85, 85, 96, 96, 127, 127, 132, 132, 147, 147, 157, 157, 182, 182, 190, 190, 194, 194, 203, 203, 223, 223, 235, 235, 249, 249, 268, 268, 272, 272, 290, 290, 307, 307, 327, 327, 338, 338, 383, 383, 395, 395, 407, 407, 419, 419, 434, 434, 445, 445, 504, 504, 523, 523, 590, 590, 601, 601, 660, 660, 668, 668, 689, 689, 701, 701, 800, 800, 807, 807]}, "(0, ζ, 0)": {"ζ = 0": [0, 0, 0, 55, 65, 78, 85, 92, 103, 107, 117, 130, 139, 143, 145, 179, 180, 191, 198, 201, 214, 218, 223, 224, 238, 243, 255, 261, 262, 266, 270, 281, 283, 284, 297, 298, 304, 319, 338, 348, 356, 380, 396, 410, 420, 424, 427, 431, 440, 451, 461, 464, 471, 483, 493, 519, 579, 599, 602, 607, 616, 640, 678, 685, 703, 719, 728, 738, 739, 791, 808, 814], "ζ = 1/4*": [47, 55, 74, 78, 81, 85, 99, 107, 115, 121, 125, 140, 148, 149, 158, 172, 176, 186, 187, 192, 220, 222, 227, 229, 238, 252, 255, 256, 264, 265, 272, 276, 279, 279, 284, 296, 308, 319, 345, 352, 352, 374, 399, 400, 415, 426, 427, 430, 440, 455, 462, 462, 467, 479, 486, 488, 569, 596, 600, 607, 640, 651, 660, 667, 702, 705, 711, 712, 776, 795, 814, 817], "ζ = 1/2": [74, 74, 86, 86, 91, 91, 105, 105, 143, 143, 146, 146, 152, 152, 168, 168, 177, 177, 186, 186, 227, 227, 233, 233, 242, 242, 245, 245, 262, 262, 272, 272, 276, 276, 296, 296, 312, 312, 352, 352, 359, 359, 394, 394, 424, 424, 430, 430, 440, 440, 457, 457, 470, 470, 483, 483, 560, 560, 622, 622, 651, 651, 672, 672, 686, 686, 692, 692, 794, 794, 819, 819]}, "(0, 0, ζ)": {"ζ = 0": [0, 0, 0, 55, 67, 78, 85, 92, 103, 107, 117, 130, 137, 143, 145, 179, 191, 198, 201, 210, 214, 223, 224, 234, 238, 243, 251, 261, 262, 268, 271, 281, 282, 284, 289, 297, 304, 319, 338, 348, 348, 370, 396, 410, 411, 424, 427, 431, 451, 461, 464, 468, 483, 491, 516, 519, 599, 599, 601, 602, 631, 640, 678, 694, 713, 719, 729, 737, 738, 739, 808, 809], "ζ = 1/4*": [21, 22, 41, 51, 60, 79, 89, 91, 92, 116, 119, 126, 128, 135, 150, 181, 184, 197, 209, 213, 218, 223, 223, 235, 237, 244, 245, 259, 263, 267, 274, 281, 281, 282, 290, 296, 308, 318, 342, 348, 348, 363, 403, 409, 410, 423, 426, 431, 453, 460, 465, 468, 484, 490, 516, 519, 599, 599, 601, 602, 633, 639, 680, 691, 715, 718, 730, 737, 737, 738, 808, 809], "ζ = 1/2": [39, 39, 41, 41, 81, 81, 82, 82, 97, 97, 123, 123, 129, 129, 165, 165, 191, 191, 217, 217, 222, 222, 230, 230, 236, 236, 252, 252, 265, 265, 279, 279, 280, 280, 293, 293, 314, 314, 347, 347, 351, 351, 408, 408, 414, 414, 430, 430, 457, 457, 466, 466, 487, 487, 518, 518, 599, 599, 602, 602, 636, 636, 685, 685, 717, 717, 734, 734, 738, 738, 808, 808]}}, "density_of_states": {"bin_width_cm-1": 50, "percent_of_modes": [0, 8, 8, 10, 10, 10, 7, 5, 9, 7, 2, 4, 3, 6, 4, 3, 2]}, "mean_frequency_cm-1": 362, "mean_frequency_by_element_cm-1": {"Sb": 197, "O": 445}, "debye_temperature_of_the_mean_frequency_K": 695, "widest_gap_cm-1": 18, "branch_groups": [{"branches": 56, "range_cm-1": [0, 541], "kinetic_energy_percent": {"O": 58, "Sb": 42}}, {"branches": 16, "range_cm-1": [559, 819], "kinetic_energy_percent": {"O": 96}}], "zero_point_energy_meV_per_atom": 67.3, "vibrational_free_energy_meV_per_atom": {"50 K": 67, "100 K": 66, "200 K": 56, "298 K": 40, "600 K": -47, "1000 K": -217}, "vibrational_entropy_J_per_K_mol_atoms": {"50 K": 1.3, "100 K": 4.9, "200 K": 12.8, "298 K": 19.6, "600 K": 34.5, "1000 K": 46.6}, "isochoric_heat_capacity_J_per_K_mol_atoms": {"50 K": 2.9, "100 K": 7.9, "200 K": 15.1, "298 K": 18.9, "600 K": 23.0, "1000 K": 24.2}, "isochoric_specific_heat_at_298_K_J_per_g_K": 0.37, "mean_on_site_force_constant_N_per_m": {"Sb": 394, "O": 223}, "rms_displacement_along_one_axis_at_298_K_Å": {"Sb": 0.065, "O": 0.081}, "rms_displacement_along_one_axis_at_0_K_Å": {"Sb": 0.031, "O": 0.056}, "rms_displacement_by_axis_at_298_K_Å": {"Sb": {"a": 0.066, "b": 0.061, "c": 0.068}, "O": {"a": 0.078, "b": 0.088, "c": 0.078}}}, "measured": ["Measured: heat capacity 114.6 J/(mol K) for Sb2O4 (298 K).", "Measured: heat capacity 114.6 J/(mol K) for Sb2O4, or 19.1 J/(K·mol of atoms) (cervantite, 298.15 K).", "Measured: heat capacity 114.6 J/(mol K) for Sb2O4, or 19.1 J/(K·mol of atoms) (298 K).", "Measured: standard entropy 127 J/(mol K) for Sb2O4, or 21.2 J/(K·mol of atoms) (orthorhombic).", "Measured: standard entropy 127 J/(mol K) for Sb2O4 (orthorhombic)."], "structure": {"cell": {"a": 5.458, "b": 4.839, "c": 11.852}, "sites": [["Sb", "4a", 0.0228, 0.0378, 0], ["Sb", "4a", 0.1303, 0.5011, 0.2485], ["O", "4a", 0.0772, 0.8011, 0.8051], ["O", "4a", 0.1502, 0.6658, 0.4064], ["O", "4a", 0.1537, 0.2976, 0.6925], ["O", "4a", 0.1811, 0.34, 0.0942]], "relaxed_in": "r²SCAN", "starting_structure": "a measured one from the Crystallography Open Database"}, "ground_state": {"method": "r²SCAN", "program": "dft", "energy_above_hull_meV_per_atom": 0, "magnetic_order": "none"}, "notes_on_the_results": {"notes": ["For the interpolation, each force constant, apart from the dipoles' part, which is summed by Ewald's method, is shared among its pair's periodic images, with weights that fall as the seventh power of their distance, and the shares are then adjusted to meet Born and Huang's conditions of rotational invariance and zero stress. That leaves the modes at the superlattice's own wavevectors as they were calculated.", "The zone's boundary is listed only where a wave doubles the cell. The softest mode there has 81% of its kinetic energy on Sb and 19% on O, and moves the atoms mostly along b.", "The dispersion's lines are in the reciprocal axes of the conventional cell, and run from Γ up to the wave that doubles the primitive cell. A point with * is interpolated, which is least sure for the lowest branches, and can make a real mode imaginary, or an imaginary one real. At ζ = 0 the longitudinal modes have their shift for that direction. On a superlattice under 10 Å across, a low mode with * can be off by half or more, as one was in our test of HfVGe."]}, "run_times": {"this_property": ["r²SCAN single point (24 atoms, 64 k-points): 36 s on 4 vCPUs (AMD EPYC).", "r²SCAN single point, 164 runs: from 9 s (24 atoms, 64 k-points) to 54 s (48 atoms, 32 k-points) on 16 vCPUs, summing to 65 min.", "r²SCAN DFPT permittivity and Born charges with their ground state (24 atoms, 48 k-points, further k-points of its own for the field's response): 29 s on 16 vCPUs (AMD EPYC).", "phonopy, phonon spectrum and thermal properties from given force constants (24 atoms): 5 s on 4 vCPUs (AMD EPYC).", "phonopy, phonon spectrum and thermal properties from given force constants (24 atoms): 44 s on 1 vCPU (Intel Xeon).", "phonopy, phonon density of states from given force constants (24 atoms): 9 s on 1 vCPU (Intel Xeon).", "phonopy, phonon dispersion from given force constants (24 atoms): 1 s on 1 vCPU (Intel Xeon).", "Together these used 18 vCPU-hours."]}}